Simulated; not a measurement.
{"conductor": "Ni3Si (L12)", "grain_boundary": "asymmetric 48.2° boundary (5 -7 1)/(-1 -1 1) (Σ15)", "series": ["Asymmetric high-angle grain boundaries in Ni3Si (L12)", "The asymmetric 48.2° boundary (5 -7 1)/(-1 -1 1) (Σ15) in cubic conductors"], "method_of_the_energies": "Plane-wave PAW DFT in our DFT code, at 0 K, without vibrations or spin–orbit coupling. The periodic cell has 324 atoms, and two boundaries about 16 Å apart, which an inversion makes alike. r²SCAN relaxed its atoms (to 0.015 eV/Å, on a coarser mesh, and without the program's test for saddles) and its third vector. The energies are single points on a mesh of 20 k-points in the whole zone, in a single layer along the normal, with a Gaussian smearing of 0.15 eV extrapolated to none, and with the search for lower electronic states on. Those in PBEsol and RPBE are on r²SCAN's structures, scaled evenly to each method's own bulk volume. The plane waves fade out smoothly around 480 eV in r²SCAN, 450 eV in PBEsol and 450 eV in RPBE. The boundary's energy is the excess over the perfect crystal, on the same k-points in the plane, so that much of their error cancels.", "method_of_the_resistance": "Landauer transmission at zero bias between two semi-infinite perfect crystals, from plane-wave PAW DFT in our DFT code, in r²SCAN, PBEsol and LAK (the meta-GGA of Lebeda, Aschebrock and Kümmel), all on one structure. The junction's potential comes from a slab of 472 atoms, with about 15 Å or more of each crystal, k-points that span 38 Å or more, a Gaussian smearing of 0.1 eV and no search for lower electronic states. Each crystal's potential comes from a bulk run of its own. The plane waves fade out smoothly around 480 eV in r²SCAN, 360 eV in PBEsol and 570 eV in LAK. The conductance per area, G, is averaged over the electrons' energies at 300 K, with the atoms at rest, and is summed over 50 inequivalent k-points in r²SCAN, on a fixed mesh of 12×8. With G₁ and G₂ the perfect crystals' ballistic conductances, the specific resistance is 1/G − (1/G₁ + 1/G₂)/2, a formula that takes the arriving electrons' directions to be randomised. 1 fΩ m² is 10⁻¹⁵ Ω m². The junction is one boundary of the periodic cell, cut midway to the next on each side, and not relaxed again. The program's second, refined self-consistent run was left out.", "structure_found_by": "Learned potentials only proposed the structures. 4 independent searches, and one more from their best, made 7,213 trials on the learned PET-MAD-XS, many with annealing, that varied the grains' slide and the boundary's number of atoms, and exchanged unlike atoms, at the crystal's own composition. The learned PET-MAD ranked the best, and another learned potential annealed the lowest again. r²SCAN relaxed 16 candidates, and this is the lowest that ended soundly, as the relaxation's mesh ranked them. No larger repeat was tried, and the search kept the boundary to a layer about 10 Å thick.", "tests": "These tests began from our usual meshes, which have a single layer of k-points along the normal. We tested one randomly drawn high-angle boundary in each of nine conductors, in r²SCAN. Grains about 1.7 times as thick changed the energy by at most 3%. Outside MoSi2, they changed the resistance by 4% in Cu and by under 2% in the rest. In six, 18 Å of each crystal in place of 11, and a finer sum over k-points, each changed the resistance by under 1%. MoSi2's changed by 7% with a longer slab and by 2% with a finer sum. Searches twice as long, from other seeds, changed the energy by at most 1.9% for eight boundaries in elemental metals and eight in compounds, but two of their resistances by 5 and 9%. For one boundary each in CoAl, RhAl, IrAl, NiSi and NiSi2, 22 Å of each crystal in place of 15 changed the resistance by at most 0.4%, though a crystal's potential had strayed by up to 0.5 eV. On 15 ordered grain boundaries in 11 conductors, 25 Å of each crystal in the slab changed the resistance by at most 0.5%. As a second code, SIESTA with TBtrans repeated 21 of our smaller general boundaries and faults in PBEsol, on the same structures and by the same formula. Of those, 9 had guests, and all were drawn at random. Our DFT code's whole resistance differed from SIESTA's by a median 0.9%, and by at most 19%.", "lab_check": "We found no usable measurement of the resistance of a boundary or fault in such a compound. On elemental metals' clean boundaries this method missed its lab check, as in earlier studies, since real polycrystals resisted up to several times as much. These energies haven't been compared with measurements.", "geometry": {"chosen": "At random, from the boundaries with unlike planes on the two sides that fit a small periodic cell, are turned by over 15° and lie over 10° from a symmetric one, leaving out those near Σ3 to Σ11. It stands for a general boundary, but isn't a draw from a real film's.", "lower grain": {"plane": "(5 -7 1)", "along_x": "[-1 -1 -2]"}, "upper grain": {"plane": "(-1 -1 1)", "along_x": "[-1 -1 -2]"}, "disorientation_deg": 48.2, "that_smallest_equivalent_rotation's_axis_from_the_boundary's_normal_deg": 39, "sigma": 15, "largest_strain_of_either_grain_in_the_plane_percent": 0.0, "r²SCAN_lattice_constants_A": [3.464, 3.464, 3.464]}, "doubts": ["Some of these results are doubtful; see the notes after them."], "energy_J_m2": {"r²SCAN": 1.35, "PBEsol": 1.4, "RPBE": 1.09}, "resistance": {"r²SCAN": {"specific_resistance_fOhm_m2": 10.1, "conductance_per_fOhm_m2": 0.07527, "perfect_crystal's_ballistic_conductance_per_fOhm_m2": {"lower grain": 0.316, "upper grain": 0.319}, "percent_of_channels_reflected": {"lower grain": 76.2, "upper grain": 76.4}, "percent_that_must_reflect_for_want_of_a_channel_at_the_same_wavevector_of_this_cell": {"lower grain": 7.0, "upper grain": 8.0}, "change_in_the_resistance_on_every_other_k_point_percent": -0.6}, "PBEsol": {"specific_resistance_fOhm_m2": 11.0, "conductance_per_fOhm_m2": 0.06905, "perfect_crystal's_ballistic_conductance_per_fOhm_m2": {"lower grain": 0.288, "upper grain": 0.293}, "percent_of_channels_reflected": {"lower grain": 76.1, "upper grain": 76.4}, "percent_that_must_reflect_for_want_of_a_channel_at_the_same_wavevector_of_this_cell": {"lower grain": 6.0, "upper grain": 8.0}, "change_in_the_resistance_on_every_other_k_point_percent": -0.8}, "LAK": {"specific_resistance_fOhm_m2": 8.86, "conductance_per_fOhm_m2": 0.0853, "perfect_crystal's_ballistic_conductance_per_fOhm_m2": {"lower grain": 0.348, "upper grain": 0.351}, "percent_of_channels_reflected": {"lower grain": 75.5, "upper grain": 75.7}, "percent_that_must_reflect_for_want_of_a_channel_at_the_same_wavevector_of_this_cell": {"lower grain": 6.0, "upper grain": 7.0}, "change_in_the_resistance_on_every_other_k_point_percent": 1.5}}, "its_range_across_methods_as_percent_of_their_mean": 21.8, "resistivity_that_one_such_boundary_across_a_line_every_10_nm_would_add_uOhm_cm": {"r²SCAN": 101, "PBEsol": 110, "LAK": 88.6}, "resistance_over_that_of_a_wall_that_scatters_every_electron_at_random": {"r²SCAN": 3.2, "PBEsol": 3.2, "LAK": 3.1}, "copper_by_the_same_methods": {"of": "the same boundary", "specific_resistance_fOhm_m2": {"r²SCAN": 0.229, "PBEsol": 0.229, "LAK": 0.236}, "this_one's_over_that": {"r²SCAN": 44, "PBEsol": 48, "LAK": 38}}, "another_form_of_this_boundary": {"about": "In r²SCAN, the highest form on which one of the searches ended, as the relaxation's mesh ranked them.", "energy_J_m2": 1.39, "specific_resistance_fOhm_m2": 8.88}, "the_boundary": {"about": "In r²SCAN, against the perfect crystal with as many atoms. An atom is disturbed if its dozen or so nearest neighbours lie, as a root mean square, over 0.24 Å from their places on either side, where one of the wrong element counts as missing.", "repeat's_area_A2": 103.9, "excess_volume_A3_per_A2": 0.19, "disturbed_atoms_per_nm2": 50.0, "thickness_of_their_layer_A": 7.4, "change_in_pairs_within_2.96_A_per_nm2": {"Si–Si": 2.9, "Si–Ni": -22.1, "Ni–Ni": 6.7}, "shortest_distances_A": {"Si–Si": {"here": 2.47, "in_the_bulk": 3.46}, "Si–Ni": {"here": 2.18, "in_the_bulk": 2.45}, "Ni–Ni": {"here": 2.3, "in_the_bulk": 2.45}}, "roomiest_hole's_distance_to_its_atoms_A": {"here": 1.9, "in_the_bulk": 1.73}}, "structure": {"repeat_in_the_plane_A": [[8.4853, 0.0, 0.0], [4.2427, 12.2475, 0.0]], "lower_crystal": {"fills_the_heights_below_A": -0.2, "vectors_A": [[-8.4853, 0.0, 0.0], [4.2426, -12.2475, 0.0], [-2.8284, -1.9596, 0.4]], "atoms_A": [["Si", 0.0, 0.0, 0.0], ["Ni", -2.121, -0.245, -1.2], ["Ni", -1.414, 1.96, -0.4], ["Ni", -2.121, 0.245, 1.2]]}, "atoms_between_A": [["Si", 0.0, 0.0, 0.0], ["Ni", 6.364, 6.124, 0.0], ["Ni", 4.243, 0.0, 0.0], ["Ni", 2.121, 6.124, 0.0], ["Ni", 7.777, 4.163, 0.384], ["Si", 9.901, 10.292, 0.399], ["Ni", 3.528, 4.164, 0.411], ["Ni", 5.661, 10.282, 0.42], ["Ni", 4.949, 2.209, 0.777], ["Ni", 9.193, 2.203, 0.787], ["Si", 7.069, 8.324, 0.791], ["Ni", 11.309, 8.326, 0.791], ["Ni", 8.491, 6.367, 1.202], ["Si", 4.241, 6.365, 1.206], ["Ni", 6.359, 0.261, 1.208], ["Ni", 2.115, 0.244, 1.21], ["Ni", 5.655, 4.416, 1.593], ["Ni", 12.017, 10.538, 1.596], ["Si", 9.901, 4.412, 1.612], ["Ni", 7.79, 10.563, 1.622], ["Ni", 9.179, 8.579, 1.97], ["Si", 7.075, 2.454, 2.008], ["Ni", 2.838, 2.429, 2.011], ["Ni", 4.924, 8.56, 2.018], ["Ni", 8.472, 0.505, 2.397], ["Ni", 6.369, 6.616, 2.401], ["Ni", 10.612, 6.626, 2.416], ["Si", 4.242, 0.497, 2.419], ["Ni", 7.773, 4.644, 2.779], ["Ni", 3.533, 4.645, 2.796], ["Ni", 9.914, 10.787, 2.809], ["Si", 5.658, 10.783, 2.812], ["Ni", 7.048, 8.852, 3.16], ["Si", 11.302, 8.792, 3.167], ["Ni", 9.209, 2.693, 3.17], ["Ni", 4.969, 2.697, 3.176], ["Si", 8.501, 6.838, 3.631], ["Ni", 2.087, 0.715, 3.642], ["Ni", 4.248, 6.824, 3.643], ["Ni", 6.358, 0.727, 3.652], ["Ni", 12.073, 11.037, 3.976], ["Ni", 9.887, 4.899, 3.986], ["Si", 5.67, 4.886, 4.004], ["Ni", 7.796, 11.047, 4.054], ["Ni", 9.171, 9.042, 4.332], ["Ni", 7.097, 2.923, 4.392], ["Ni", 4.927, 9.044, 4.42], ["Si", 2.836, 2.956, 4.42], ["Ni", 6.391, 7.145, 4.773], ["Ni", 4.224, 1.056, 4.814], ["Si", 8.469, 1.013, 4.824], ["Ni", 10.608, 7.061, 4.858], ["Ni", 7.779, 5.142, 5.172], ["Si", 9.888, 11.273, 5.188], ["Ni", 3.492, 5.085, 5.193], ["Ni", 5.702, 11.191, 5.293], ["Ni", 11.242, 9.293, 5.481], ["Si", 7.067, 9.229, 5.514], ["Ni", 9.195, 3.173, 5.538], ["Ni", 5.046, 3.194, 5.578], ["Ni", 8.511, 7.4, 6.003], ["Ni", 2.073, 1.218, 6.05], ["Si", 4.207, 7.322, 6.053], ["Ni", 6.352, 1.253, 6.09], ["Ni", 5.663, 5.493, 6.318], ["Ni", 12.021, 11.514, 6.342], ["Ni", 7.84, 11.684, 6.467], ["Ni", 9.772, 5.348, 6.665], ["Ni", 9.099, 9.588, 6.74], ["Ni", 2.956, 3.32, 6.848], ["Ni", 4.752, 9.445, 6.852], ["Ni", 7.149, 3.557, 7.244], ["Ni", 8.429, 1.402, 7.294], ["Ni", 6.31, 7.65, 7.295], ["Si", 4.289, 1.445, 7.31], ["Ni", 10.581, 7.657, 7.314], ["Si", 7.666, 5.887, 7.406], ["Ni", 3.49, 5.695, 7.527], ["Si", 5.533, 11.787, 7.547], ["Ni", 9.941, 11.72, 7.576], ["Ni", 6.907, 9.955, 7.659], ["Si", 11.19, 9.805, 7.687], ["Si", 4.919, 3.958, 7.688], ["Si", 9.437, 3.355, 7.735], ["Ni", 2.194, 1.483, 8.62], ["Ni", 6.367, 1.524, 8.796], ["Ni", 4.399, 7.572, 9.021], ["Ni", 8.629, 7.592, 9.092], ["Ni", 8.75, 10.083, 9.242], ["Ni", 8.644, 5.082, 9.259], ["Ni", 4.415, 10.065, 9.286], ["Ni", 2.333, 4.044, 9.327], ["Si", 2.23, 6.401, 9.339], ["Ni", 4.288, 2.651, 9.386], ["Ni", 4.331, 0.272, 9.39], ["Ni", 8.525, 0.254, 9.414], ["Ni", 6.54, 6.339, 9.418], ["Si", 6.452, 8.748, 9.44], ["Ni", 6.516, 11.318, 9.529], ["Ni", 8.425, 2.647, 9.534], ["Si", 6.545, 3.947, 9.54], ["Ni", 10.779, 8.758, 9.563], ["Ni", 4.497, 5.113, 9.579], ["Si", 10.746, 11.362, 9.613], ["Ni", 7.88, 8.866, 11.242], ["Ni", 5.852, 2.709, 11.298], ["Ni", 3.623, 6.505, 11.298], ["Si", 7.927, 6.398, 11.311], ["Ni", 5.73, 7.635, 11.335], ["Ni", 10.054, 5.193, 11.337], ["Ni", 1.574, 2.74, 11.355], ["Si", 3.696, 8.862, 11.389], ["Si", 7.932, 11.312, 11.391], ["Ni", 5.825, 0.331, 11.392], ["Si", 3.669, 3.9, 11.408], ["Ni", 12.164, 11.26, 11.407], ["Ni", 3.671, 1.482, 11.414], ["Ni", 1.531, 0.294, 11.415], ["Ni", 5.77, 10.066, 11.423], ["Ni", 9.915, 7.61, 11.425], ["Ni", 9.985, 10.082, 11.43], ["Ni", 7.948, 4.004, 11.463], ["Si", 7.964, 1.463, 11.466], ["Ni", 5.814, 5.214, 11.515], ["Ni", 7.235, 7.595, 13.297], ["Ni", 3.006, 5.17, 13.328], ["Ni", 7.244, 10.042, 13.371], ["Ni", 7.195, 2.696, 13.378], ["Ni", 2.959, 7.613, 13.38], ["Si", 9.348, 3.939, 13.383], ["Ni", 5.092, 3.89, 13.382], ["Ni", 11.451, 10.05, 13.391], ["Si", 5.065, 1.494, 13.394], ["Ni", 2.957, 0.257, 13.396], ["Si", 5.103, 11.296, 13.397], ["Ni", 2.956, 2.714, 13.398], ["Si", 9.328, 8.834, 13.4], ["Ni", 9.34, 6.338, 13.403], ["Si", 5.082, 6.404, 13.407], ["Ni", 7.223, 0.25, 13.407], ["Ni", 5.103, 8.819, 13.407], ["Ni", 9.336, 11.312, 13.41], ["Ni", 0.851, 1.511, 13.411], ["Ni", 7.213, 5.152, 13.463], ["Ni", 8.616, 7.628, 15.358], ["Ni", 4.386, 5.175, 15.366], ["Ni", 2.256, 3.967, 15.373], ["Si", 6.503, 8.842, 15.375], ["Si", 2.257, 6.391, 15.376], ["Ni", 6.497, 11.285, 15.376], ["Ni", 4.368, 10.075, 15.381], ["Ni", 6.497, 1.493, 15.383], ["Ni", 6.497, 6.437, 15.387], ["Ni", 8.612, 2.738, 15.388], ["Ni", 10.736, 8.849, 15.392], ["Ni", 4.372, 0.275, 15.396], ["Si", 6.504, 3.947, 15.397], ["Si", 2.261, 1.493, 15.4], ["Si", 10.744, 11.285, 15.402], ["Ni", 4.372, 2.724, 15.403], ["Ni", 8.618, 10.073, 15.409], ["Ni", 0.137, 0.275, 15.41], ["Ni", 4.367, 7.629, 15.411], ["Ni", 8.619, 5.187, 15.432]], "upper_crystal": {"fills_the_heights_above_A": 16.391, "vectors_A": [[-4.2427, -2.4495, 0.0], [0.0, -4.899, 0.0], [1.4142, 2.4495, 2.0]], "atoms_A": [["Si", 10.743, 6.392, 15.391], ["Ni", 8.622, 5.167, 15.391], ["Ni", 9.329, 6.392, 13.391], ["Ni", 8.622, 7.617, 15.391]]}}, "notes_on_the_results": {"doubts": ["In r²SCAN another form, within 0.04 J/m² of this one, resists 12% less."]}, "run_times": ["r²SCAN relaxation of the bulk, in our DFT code (4 atoms): 7 s on one H100.", "search for the boundary's low forms, on the learned potentials PET-MAD-XS and PET-MAD, 5 runs: 7,613 to 7,648 s each on 32 vCPUs (AMD EPYC, Intel Xeon).", "anneals by molecular dynamics, and relaxations with a learned potential, and not DFT, 3 runs (304 to 328 atoms): 600 to 612 s each on one shared H100.", "r²SCAN relaxation of a form of the boundary, in our DFT code, 16 runs (304 to 328 atoms): 15 to 24 s each on one H100.", "r²SCAN single points of the grains' perfect crystals, in our DFT code, 2 runs (4 atoms): 8 to 18 s each on one H100.", "r²SCAN single point of the bicrystal, in our DFT code, 2 runs (304 to 324 atoms): 189 to 303 s each on one H100.", "PBEsol relaxation of the bulk, in our DFT code (4 atoms): 9 s on 16 vCPUs (AMD EPYC 9755).", "PBEsol single point of the bicrystal, in our DFT code (324 atoms): 66 s on one H100.", "PBEsol single points of the grains' perfect crystals, in our DFT code (4 atoms): 13 s on one H100.", "RPBE relaxation of the bulk, in our DFT code (4 atoms): 12 s on 16 vCPUs (AMD EPYC 9755).", "RPBE single point of the bicrystal, in our DFT code (324 atoms): 56 s on one H100.", "RPBE single points of the grains' perfect crystals, in our DFT code (4 atoms): 42 s on one H100.", "r²SCAN transmission in our DFT code, 2 runs (460 to 472 atoms): 409 to 419 s each on one H100.", "PBEsol transmission in our DFT code (472 atoms): 383 s on one H100.", "LAK transmission in our DFT code (472 atoms): 475 s on one H100."]}